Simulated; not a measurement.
{"formula": "K5AgI6", "space_group": "C2/m", "property": "orbital make-up of the electronic states", "method": {"name": "r²SCAN+rVV10, with Löwdin's projections of the states", "program": "our DFT code", "known_error": "In our tests on 61 crystals, our DFT code and VASP agreed within 0.05 eV on a centre and 1 point on a share nine times in ten, but another choice of orbitals often changes a share by 10 to 60% of itself, and typically moves a centre by 0.1 eV, or by 0.3 for an early metal's d and 0.7 for a metal's p."}, "notes": ["Our DFT code projects the states on free atoms' orbitals, made orthogonal by Löwdin's method, and our own script averages over energy, so counts and shares are approximate.", "A shell's centre is the mean energy of the middle 80% of its filled states, over all its element's atoms, and its marks are the means around their 10% and 90% points. Its count includes its share of the bonds, so a formally empty shell has one too.", "Energies are from the valence-band top, and states are counted down to −12 eV, or −17 for K 3p and I 5p. A shell may have gaps between its marks, so its centre is a mean and needn't be a level. Weight in a distant band can pull a mark far out, and the centre too.", "The shares of the highest filled and the lowest empty state are means over any states that are degenerate with them. Those within 0.3 eV can differ, since a flatter band nearby can outweigh that state.", "These states are calculated without spin–orbit coupling, which would split I 5p.", "The remaining notes are on the crystal's structure and ground state.", "r²SCAN+rVV10 puts Cu's and Ag's filled d levels too high, so such a compound's gap is typically 1 to 2 eV too narrow, and can close.", "With spin–orbit coupling a gap in r²SCAN+rVV10 is usually too narrow, so it needn't be nearer the real one than the gap without."], "caution": "Some of these results are doubtful; see the notes after them.", "values": {"filled_shells": {"K 3p": {"electrons_per_atom": 6.0, "centre_eV": -12.79, "lower_mark_eV": -12.9, "upper_mark_eV": -12.6}, "Ag 4d": {"electrons_per_atom": 10.0, "centre_eV": -2.07, "lower_mark_eV": -2.5, "upper_mark_eV": -0.6}, "I 5p": {"electrons_per_atom": 5.7, "centre_eV": -1.16, "lower_mark_eV": -2.2, "upper_mark_eV": -0.4}}, "shares_within_0.3_eV_of_the_valence_band_top_percent": {"I 5p": 73, "Ag 4d": 24, "the rest": 3}, "shares_within_0.3_eV_of_the_conduction_band_bottom_percent": {"I 5p": 9, "the rest": 91}, "shares_of_the_highest_filled_state_percent": {"I 5p": 75, "Ag 4d": 24, "the rest": 1}, "shares_of_the_lowest_empty_state_percent": {"I 5p": 5, "the rest": 95}}, "structure": {"cell": {"a": 8.382, "b": 14.523, "c": 8.356, "beta": 109.58}, "sites": [["K", "2a", 0, 0, 0], ["K", "4g", 0, 0.3263, 0], ["K", "4h", 0, 0.1648, 0.5], ["Ag", "2d", 0, 0.5, 0.5], ["I", "4i", 0.2746, 0, 0.7347], ["I", "8j", 0.2678, 0.1548, 0.2662]], "relaxed_in": "r²SCAN+rVV10", "starting_structure": "a calculated one from the Alexandria database"}, "ground_state": {"method": "r²SCAN+rVV10", "program": "our DFT code", "energy_above_hull_meV_per_atom": 35, "magnetic_order": "none"}, "notes_on_the_results": {"notes": ["The highest energy at which K 3p holds most of the states is −12.64 eV, and the next band begins 1.10 eV above that.", "The rest of the states lies in shells that aren't named, such as most elements' outer s, or in no orbital, as between the atoms. At the conduction-band bottom it is so large that the named shells are a poor description. Most metals' empty p shells aren't projected on, so their neighbours' counts and shares take in part of that weight."]}, "run_times": {"this_property": ["Our DFT code, r²SCAN+rVV10 single point with density of states (12 atoms, 4×4×4 k-mesh, 448-point k-mesh for the density of states): 1.8 min on 16 vCPUs (Intel Xeon)."]}}